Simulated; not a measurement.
{"formula": "Pd4PtSn10", "space_group": "R-3m", "property": "Mössbauer parameters", "of": {"nucleus": "119Sn"}, "method": {"name": "r²SCAN", "program": "dft", "known_error": "In our tests its isomer shifts missed 27 measured ones by 0.12 mm/s on average, and its splittings were typically a quarter off, and too large for tin(II)."}, "notes": ["The parameters are for atoms at rest. Velocities are for the γ ray of 23.87 keV. The splitting has the sign of eQVzz, for the excited level's tabulated quadrupole moment Q of −132 mb (Stone, IAEA, INDC(NDS)-0833, 2021). A site's number counts its element's sites in the structure's order.", "The isomer shift is against CaSnO₃ or SnO₂, from the density at the nucleus by a straight line that is fitted to the measured shifts of 27 sites. How well it ranks similar crystals hasn't been tested.", "Spin–orbit coupling is left out, which can move the gradients at and beside Pt and Sn. In our tests it moved some heavy elements' by next to nothing, and Bi's in Bi₂Se₃ by over half."], "structure": {"cell": {"a": 4.574, "c": 56.31}, "sites": [["Pd", "6c", 0, 0, 0.1999], ["Pd", "6c", 0, 0, 0.3996], ["Pt", "3a", 0, 0, 0], ["Sn", "6c", 0, 0, 0.0501], ["Sn", "6c", 0, 0, 0.1501], ["Sn", "6c", 0, 0, 0.2498], ["Sn", "6c", 0, 0, 0.3502], ["Sn", "6c", 0, 0, 0.4498]], "relaxed_in": "r²SCAN", "starting_structure": "a guess, made by putting other elements into another crystal's structure, and relaxing or resizing it with learned potentials"}, "values": {"sites": {"Sn1": {"isomer_shift_mm_per_s": 2.17, "quadrupole_splitting_mm_per_s": -0.06}, "Sn2": {"isomer_shift_mm_per_s": 2.18, "quadrupole_splitting_mm_per_s": null}, "Sn3": {"isomer_shift_mm_per_s": 2.22, "quadrupole_splitting_mm_per_s": null}, "Sn4": {"isomer_shift_mm_per_s": 2.07, "quadrupole_splitting_mm_per_s": 0.06}, "Sn5": {"isomer_shift_mm_per_s": 2.21, "quadrupole_splitting_mm_per_s": -0.03}}, "mean_isomer_shift_mm_per_s": 2.17}, "ground_state": {"method": "r²SCAN", "program": "dft", "energy_above_hull_meV_per_atom": 0, "magnetic_order": "none"}, "notes_on_the_results": {"notes": ["At Sn1, a coarser mesh of k-points changes the quadrupole splitting by 0.03 mm/s.", "So its gradient, in 10²¹ V/m², isn't given as a value: Vzz = +0.72 along c (towards a neighbouring Pt) and η = 0.", "At Sn2 the calculation gives a quadrupole splitting of 0.00 mm/s, from Vzz = −0.006 along c (towards a neighbouring Pd) and η = 0 (a coarser mesh of k-points changes it by 0.03 mm/s), with Vzz in 10²¹ V/m². The mesh changes the quadrupole splitting by more than its size, so it isn't given as a value.", "At Sn3 the calculation gives a quadrupole splitting of 0.00 mm/s, from Vzz = −0.019 along c (towards a neighbouring Pd) and η = 0 (a coarser mesh of k-points changes it by 0.03 mm/s), with Vzz in 10²¹ V/m². The mesh changes the quadrupole splitting by more than its size, so it isn't given as a value.", "At Sn4, a coarser mesh of k-points changes the quadrupole splitting by 0.03 mm/s.", "So its gradient, in 10²¹ V/m², isn't given as a value: Vzz = −0.69 along c (towards a neighbouring Pd) and η = 0.", "At Sn5, a coarser mesh of k-points changes the quadrupole splitting by 0.01 mm/s.", "So its gradient, in 10²¹ V/m², isn't given as a value: Vzz = +0.40 along c (towards a neighbouring Pd) and η = 0.", "By Löwdin's projections, Sn1's valence shell holds 1.48 s and 2.51 p electrons, of which the p orbital along the axis of Vzz holds 0.84 electrons, and the two across it 0.84 each on average; Sn4's valence shell holds 1.48 s and 2.53 p electrons, of which the p orbital along the axis of Vzz holds 0.85 electrons, and the two across it 0.84 each on average; Sn5's valence shell holds 1.49 s and 2.52 p electrons, of which the p orbital along the axis of Vzz holds 0.84 electrons, and the two across it 0.84 each on average. These counts move charge from anions to cations, so they compare only between sites with like neighbours, and to about 0.03 electron. In our tests an imbalance of under 0.2 electron followed the gradient poorly. In a few test crystals an s electron was worth about +3.6 mm/s of shift, and a p electron −0.4."]}, "run_times": {"this_property": ["r²SCAN single point with electric field gradients, 2 runs (15 atoms): 17 s (675 k-points) and 22 s (289 k-points) on 16 vCPUs (AMD EPYC).", "r²SCAN single point (15 atoms, 289 k-points): 19 s on 16 vCPUs (AMD EPYC).", "Together these used 15 vCPU-minutes."]}}